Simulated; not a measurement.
{"formula": "Y2Rh2In3", "space_group": "C2/m", "property": "electric field gradients and quadrupole couplings", "method": {"name": "r²SCAN", "program": "dft", "known_error": "In our tests on 74 crystals, 83 quadrupole couplings of various elements lay typically 10% from the measured ones, and within 25% four times in five, though small ones can be far off."}, "notes": ["The gradients are for atoms at rest. Vzz is the tensor's principal value of largest size. A coupling is the size of eQVzz/h, for the isotope's tabulated quadrupole moment Q (Stone, IAEA, INDC(NDS)-0833, 2021). A site's number counts its element's sites in the structure's order.", "Spin–orbit coupling is left out, which can move the gradients at and beside In. In our tests it moved some heavy elements' by next to nothing, and Bi's in Bi₂Se₃ by over half."], "caution": "Some of these results are doubtful; see the notes after them.", "structure": {"cell": {"a": 10.06, "b": 4.388, "c": 7.36, "beta": 111.71}, "sites": [["Y", "4i", 0.3524, 0, 0.2108], ["Rh", "4i", 0.3581, 0, 0.8064], ["In", "2a", 0, 0, 0], ["In", "4i", 0.1327, 0, 0.449]], "relaxed_in": "r²SCAN", "starting_structure": "a calculated one from the Alexandria database"}, "values": {"sites": {"Y": {"Vzz_1e21_V_per_m2": -6.09, "asymmetry": 0.37}, "Rh": {"Vzz_1e21_V_per_m2": 6.67, "asymmetry": 0.33}, "In1": {"Vzz_1e21_V_per_m2": 21.7, "asymmetry": 0.84, "Vzz_axis": "at 84° to its shortest bond (to Rh)", "isotope": "115In", "quadrupole_coupling_size_MHz": 404, "highest_NQR_line_MHz": 63.3}, "In2": {"Vzz_1e21_V_per_m2": -8.28, "asymmetry": 0.56, "Vzz_axis": "towards a neighbouring In", "isotope": "115In", "quadrupole_coupling_size_MHz": 155, "highest_NQR_line_MHz": 25.1}}}, "ground_state": {"method": "r²SCAN", "program": "dft", "energy_above_hull_meV_per_atom": 24, "magnetic_order": "none"}, "notes_on_the_results": {"notes": ["By Löwdin's projections, In1's p orbital along the axis of Vzz holds 0.66 electrons, and the two across it 0.83 each on average; In2's p orbital along the axis of Vzz holds 0.81 electrons, and the two across it 0.74 each on average. These counts move charge from anions to cations, so they compare only between sites with like neighbours, and to about 0.03 electron. In our tests an imbalance of under 0.2 electron followed the gradient poorly.", "At Y and Rh, a coarser mesh of k-points may change the gradient by up to a quarter, or by 0.04 × 10²¹ V/m² where it is small.", "Where the asymmetry is near 1, Vzz's sign and axis say little."]}, "run_times": {"this_property": ["r²SCAN single point with electric field gradients, 2 runs (7 atoms): 13 s (1,323 k-points) and 34 s (2,800 k-points) on 16 vCPUs (AMD EPYC).", "r²SCAN single point (7 atoms, 576 k-points): 32 s on 4 vCPUs (AMD EPYC).", "Together these used 15 vCPU-minutes."]}}